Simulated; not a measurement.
{"formula": "LaNiGa", "space_group": "C2/m", "property": "plasma frequency and Fermi velocity", "method": {"name": "r²SCAN", "program": "The DFT code and BoltzTraP2 26.3.1", "known_error": "In our tests on 28 metals, its plasma frequencies missed the measured ones by 13% in the median and were mostly too high, most of all in the magnets Fe and FeSn, at 1.7 and 2.6 times the measured."}, "notes": ["BoltzTraP2 interpolated the bands from 3643 irreducible k-points. The sums over the Fermi surface are at 300 K, without spin–orbit coupling. The plasma frequency is Drude's, unscreened. All electrons are taken to have one mean free path λ, which isn't calculated. Correlations that make electrons heavier are left out."], "caution": "The crystal's structure or ground state is in some doubt; see the notes after the results.", "values": {"plasma_frequency_eV": 3.17, "rms_fermi_velocity_1e5_m_per_s": 3.91, "resistivity_times_mean_free_path_1e-16_ohm_m2": 20.6, "lowest_plasma_frequency_eV": 2.71, "highest_plasma_frequency_eV": 3.38, "resistivity_times_mean_free_path_along_best_axis_1e-16_ohm_m2": 17.5, "resistivity_times_mean_free_path_along_worst_axis_1e-16_ohm_m2": 27.3}, "structure": {"cell": {"a": 11.387, "b": 4.266, "c": 5.17, "beta": 100.41}, "sites": [["La", "4i", 0.1172, 0, 0.3179], ["Ni", "4i", 0.2048, 0, 0.8729], ["Ga", "4i", 0.3998, 0, 0.1767]], "relaxed_in": "r²SCAN", "starting_structure": "a calculated one from the Alexandria database"}, "ground_state": {"method": "r²SCAN", "program": "dft", "energy_above_hull_meV_per_atom": 9, "magnetic_order": "none"}, "notes_on_the_results": {"notes": ["The plasma frequency is 2.71 eV at 4° from c and 3.38 across that direction, with a root mean square of 3.17. On their own k-mesh, these sums have 0.52 states per eV and atom at the Fermi level.", "The resistivity times λ is 17.5 × 10⁻¹⁶ Ω m² along b, 19.3 at 10° from the normal to the bc plane and 27.3 at 10° from c, with a harmonic mean of 20.6.", "The remaining notes are on the crystal's structure and ground state.", "The crystal lies 9 meV per atom above another structure of this formula, one from the Materials Project in space group P2_1/c."]}, "run_times": {"this_property": ["r²SCAN single point with band energies, 8 runs (6 atoms, 405 k-points): from 11 s (bands at 189 k-points) to 28 s (bands at 1,821 k-points) on 16 vCPUs (AMD EPYC), summing to 2.4 min.", "BoltzTraP2, band interpolation and Boltzmann transport, 3 runs (6 atoms, 5 bands): from 3 s (189 irreducible k-points) to 9 s (1,313 irreducible k-points) on 4 vCPUs (AMD EPYC), summing to 16 s.", "BoltzTraP2, band interpolation and Boltzmann transport (6 atoms, 5 bands, 3,643 irreducible k-points): 32 s on 32 vCPUs (AMD EPYC).", "Together these used 56 vCPU-minutes."]}}